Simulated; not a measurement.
{"formula": "GeSi3O8", "space_group": "P3_221", "property": "core-level shift in X-ray photoemission", "of": {"line": "Ge 3d", "reference": "germanium, in space group 227"}, "method": {"name": "r²SCAN without spin–orbit coupling, with a core electron taken out of one atom in a supercell of 72 atoms, and the valence electrons relaxed (ΔSCF). Our own script subtracts the reference crystal's result", "program": "VASP 6.6.1, with our DFT code and pydefect 0.10.1 for a charged supercell's images", "known_error": "In our tests on 16 lines of oxides with a gap, 11 shifts were 0.4 to 1.5 eV above the measured ones, by 1.1 on average, and the others, which were Ti's and those of the narrow-gap Bi₂O₂Se, were up to 0.8 below them."}, "notes": ["The hole leaves the supercell charged. The screening part includes a correction of +0.84 eV for its periodic images, with the electrons' permittivity of 2.5 that our DFT code gives in r²SCAN.", "Where Ge is bonded to oxygen or fluorine, as here, its line is less sure than usual. In our tests on oxides, a second code's shifts differed from VASP's by 0.3 to 0.5 eV.", "Counted from the valence band's top, as the known error's measurements of such crystals are too, a shift tells as much of that top as of the atom's charge. Counted from the Fermi level, as most spectra are, the line would lie higher by up to that top's real distance from the conduction band. The top is r²SCAN's, whose error differs between kinds of state, so a small shift between two crystals with unlike tops may be the functional's.", "The reference is counted from its valence band's top, so the shift is higher than it would be from its Fermi level, by up to its gap. The reference's hole is corrected for its periodic images, and that is subtracted with it.", "A positive shift is a higher binding energy than the reference's. The initial-state part is from the level's depth in the ground state, and the screening part is positive where the hole is screened less well than in the reference. Satellites, vibrations and surfaces are left out.", "The level's depth is from the crystal's own cell, and the screening part from two runs of the supercell with the same settings, with the hole and without. There the hole's atom is a species of its own, and the others may have softer PAW files.", "The reference was calculated at its measured structure.", "The remaining notes are on the crystal's structure and ground state.", "The gap in r²SCAN is typically 20 to 30% too narrow, by our tests."], "structure": {"cell": {"a": 9.877, "c": 5.465}, "sites": [["Ge", "3a", 0.2359, 0, "2/3"], ["Si", "3a", 0.7296, 0, "2/3"], ["Si", "6c", 0.232, 0.5026, 0.6811], ["O", "6c", 0.0582, 0.8527, 0.5585], ["O", "6c", 0.0658, 0.3701, 0.5717], ["O", "6c", 0.1408, 0.7072, 0.2306], ["O", "6c", 0.2095, 0.6407, 0.7957]], "relaxed_in": "r²SCAN", "starting_structure": "an ordered model of a disordered alloy, made by putting other elements into a structure from the Materials Project or the Crystallography Open Database and relaxing it with the learned potential PET-OMat"}, "values": {"binding_energy_from_the_valence_band_top_eV": 28.87, "binding_energy_shift_eV": -0.49, "initial_state_part_eV": -2.17, "screening_part_eV": 1.68, "counted_from": "the valence band's top", "reference_counted_from": "the valence band's top"}, "ground_state": {"method": "r²SCAN", "program": "our DFT code", "energy_above_hull_meV_per_atom": 22, "magnetic_order": "none"}, "run_times": {"this_property": ["Our DFT code, r²SCAN DFPT permittivity and Born charges with their ground state (36 atoms, 36 k-points, 36-point k-mesh for the density and further k-points of its own for the field's response): 32 s on 16 vCPUs (AMD EPYC).", "Our DFT code, r²SCAN DFPT permittivity and Born charges with their ground state (2 atoms, 9×9×9 k-mesh, 9×9×9 k-mesh for the density and further k-points of its own for the field's response): 6 s on 4 vCPUs (AMD EPYC).", "pydefect, image-charge correction, 2 runs: 2 to 3 s each on 4 vCPUs (AMD EPYC).", "Its runs, timed or not, include those on its reference."]}}